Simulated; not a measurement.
{"formula": "Ca2MgGa7", "space_group": "P-4m2", "property": "electric field gradients and quadrupole couplings", "method": {"name": "r²SCAN", "program": "dft", "known_error": "In our tests on 74 crystals, 83 quadrupole couplings of various elements lay typically 10% from the measured ones, and within 25% four times in five, though small ones can be far off."}, "notes": ["The gradients are for atoms at rest. Vzz is the tensor's principal value of largest size. A coupling is the size of eQVzz/h, for the isotope's tabulated quadrupole moment Q (Stone, IAEA, INDC(NDS)-0833, 2021). A site's number counts its element's sites in the structure's order."], "caution": "Some of these results are doubtful; see the notes after them.", "values": {"sites": {"Ca": {"Vzz_1e21_V_per_m2": 0.96, "asymmetry": 0.96, "isotope": "43Ca", "quadrupole_coupling_size_MHz": 0.944, "highest_NQR_line_MHz": 0.182}, "Mg": {"Vzz_1e21_V_per_m2": -1.34, "asymmetry": 0.0, "isotope": "25Mg", "quadrupole_coupling_size_MHz": 6.44, "highest_NQR_line_MHz": 1.93}, "Ga1": {"Vzz_1e21_V_per_m2": -0.55, "asymmetry": 0.0, "Vzz_axis": "along c", "isotope": "69Ga", "quadrupole_coupling_size_MHz": 2.26, "highest_NQR_line_MHz": 1.13}, "Ga2": {"Vzz_1e21_V_per_m2": -5.35, "asymmetry": 0.0, "Vzz_axis": "along c", "isotope": "69Ga", "quadrupole_coupling_size_MHz": 22.1, "highest_NQR_line_MHz": 11.1}, "Ga3": {"Vzz_1e21_V_per_m2": -6.29, "asymmetry": 0.0, "Vzz_axis": "along c", "isotope": "69Ga", "quadrupole_coupling_size_MHz": 26.0, "highest_NQR_line_MHz": 13.0}, "Ga4": {"Vzz_1e21_V_per_m2": -2.0, "asymmetry": 0.11, "Vzz_axis": "along c (towards a neighbouring Ga)", "isotope": "69Ga", "quadrupole_coupling_size_MHz": 8.28, "highest_NQR_line_MHz": 4.15}, "Ga5": {"Vzz_1e21_V_per_m2": 3.59, "asymmetry": 0.25, "Vzz_axis": "at right angles to c", "isotope": "69Ga", "quadrupole_coupling_size_MHz": 14.9, "highest_NQR_line_MHz": 7.51}}}, "structure": {"cell": {"a": 4.285, "c": 10.997}, "sites": [["Ca", "2g", 0, 0.5, 0.26], ["Mg", "1a", 0, 0, 0], ["Ga", "1b", 0.5, 0.5, 0], ["Ga", "1c", 0.5, 0.5, 0.5], ["Ga", "1d", 0, 0, 0.5], ["Ga", "2g", 0, 0.5, 0.6338], ["Ga", "2g", 0, 0.5, 0.8567]], "relaxed_in": "r²SCAN", "starting_structure": "a calculated one from the Alexandria database"}, "ground_state": {"method": "r²SCAN", "program": "dft", "energy_above_hull_meV_per_atom": 4, "magnetic_order": "none"}, "notes_on_the_results": {"notes": ["At Ga1, a coarser mesh of k-points changes the gradient by 6%.", "By Löwdin's projections, Ga2's p orbital along the axis of Vzz holds 0.80 electrons, and the two across it 0.63 each on average; Ga3's p orbital along the axis of Vzz holds 0.81 electrons, and the two across it 0.62 each on average; Ga5's p orbital along the axis of Vzz holds 0.79 electrons, and the two across it 0.96 each on average. These counts move charge from anions to cations, so they compare only between sites with like neighbours, and to about 0.03 electron. In our tests an imbalance of under 0.2 electron followed the gradient poorly.", "At Ca and Mg, a coarser mesh of k-points may change the gradient by up to a quarter, or by 0.04 × 10²¹ V/m² where it is small.", "Where the asymmetry is near 1, Vzz's sign and axis say little."]}, "run_times": {"this_property": ["r²SCAN single point with electric field gradients, 2 runs (10 atoms): 13 s (968 k-points) and 18 s (1,960 k-points) on 16 vCPUs (AMD EPYC).", "r²SCAN single point (10 atoms, 432 k-points): 35 s on 4 vCPUs (AMD EPYC).", "Together these used 11 vCPU-minutes."]}}